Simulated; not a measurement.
{"formula": "Y2Pd2Al", "space_group": "Immm", "property": "plasma frequency and Fermi velocity", "method": {"name": "r²SCAN", "program": "The DFT code and BoltzTraP2 26.3.1", "known_error": "In our tests on 28 metals, its plasma frequencies missed the measured ones by 13% in the median and were mostly too high, most of all in the magnets Fe and FeSn, at 1.7 and 2.6 times the measured."}, "notes": ["BoltzTraP2 interpolated the bands from 298 irreducible k-points. The sums over the Fermi surface are at 300 K, without spin–orbit coupling. The plasma frequency is Drude's, unscreened. All electrons are taken to have one mean free path λ, which isn't calculated. Correlations that make electrons heavier are left out."], "structure": {"cell": {"a": 4.322, "b": 5.671, "c": 8.523}, "sites": [["Y", "4i", 0, 0, 0.2982], ["Pd", "4g", 0, 0.2595, 0], ["Al", "2b", 0, 0.5, 0.5]], "relaxed_in": "r²SCAN", "starting_structure": "a calculated one from the Alexandria database"}, "values": {"plasma_frequency_eV": 4.08, "rms_fermi_velocity_1e5_m_per_s": 4.82, "resistivity_times_mean_free_path_1e-16_ohm_m2": 15.7, "lowest_plasma_frequency_eV": 2.63, "highest_plasma_frequency_eV": 5.24, "resistivity_times_mean_free_path_along_best_axis_1e-16_ohm_m2": 11.0, "resistivity_times_mean_free_path_along_worst_axis_1e-16_ohm_m2": 30.6}, "ground_state": {"method": "r²SCAN", "program": "dft", "energy_above_hull_meV_per_atom": 24, "magnetic_order": "none"}, "notes_on_the_results": {"notes": ["The plasma frequency is 5.24 eV along a, 3.95 along c and 2.63 along b, with a root mean square of 4.08. On their own k-mesh, these sums have 0.57 states per eV and atom at the Fermi level.", "The resistivity times λ is 11.0 × 10⁻¹⁶ Ω m² along a, 14.7 along c and 30.6 along b, with a harmonic mean of 15.7."]}, "run_times": {"this_property": ["r²SCAN single point with band energies, 3 runs (5 atoms, 576 k-points): from 15 s (bands at 320 k-points) to 37 s (bands at 298 k-points) on 4 vCPUs (Intel Xeon), summing to 84 s.", "BoltzTraP2, band interpolation and Boltzmann transport, 2 runs (5 atoms, 4 bands): 6 s (136 irreducible k-points) and 6 s (298 irreducible k-points) on 4 vCPUs (AMD EPYC).", "Together these used 6.4 vCPU-minutes."]}}